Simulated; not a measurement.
{"material": "amorphous Ti₀.₇La₀.₃O₁.₈₅ on GaN", "family": "amorphous insulators on GaN and silicon carbide", "design": {"channel": "GaN", "host": "Ti", "guest": "La", "share": 0.3, "nitrogen": 0}, "what": "one cell of amorphous Ti₀.₇La₀.₃O₁.₈₅", "formula": "La10Ti24O63", "method": "Quenched from the melt with the learned potential PET-MAD, which also gave the vibrations, and relaxed with its cell in r²SCAN (our DFT code). The gap with vibrations is from one snapshot, so its difference from the gap at rest is noisy. A gap is at Γ. It passes over one filled level for every 20 anions, and up to as many empty ones that are spread over fewer than ten atoms. The number of empty levels that are passed over is 0 in r²SCAN, 0 in HSE06, and in dielectric-dependent PBE0 0 at rest and 3 in the snapshot. So those four gaps may not all end on the same level. With no empty level passed over in each, and the same filled ones, the gaps would be 3.56, 4.76, 5.29 and 4.94 eV. Our DFT code is version 0.2.0, and VASP is version 6.6.1, in our patched build r10. PET-MAD gives forces in two ways, as the gradient of its energy and by a quicker direct prediction, which needn't agree with it. This cell was quenched with the gradient, and the glasses in the method's own check against measurements with the direct forces. The optical permittivity is from r²SCAN in VASP.", "check_against_measurements": {"summary": "Barriers for holes were compared with 18 photoemission values from three groups, mostly of simple oxides on GaN. A change of insulator within one group's values was 0.63 eV off, against 1.03 eV for predicting no change, but among the metal oxides alone it was hardly better than predicting no change. Barriers for electrons failed the same check (1.6 eV off, no better than no change), and oxynitrides, the interface's own dipole and the other properties are unchecked.", "properties": {"barrier for holes": {"bar": "missed, with an error in a change of 0.63 eV, where 0.5 was allowed and predicting no change gives 1.03", "least_change_taken_as_resolved": "0.65 eV"}}, "failed": {"barrier for electrons": "an error in a change of 1.63 eV, against a bar of 0.50 and 1.60 for predicting no change"}}, "known_limit": "Against 12 measured cases on GaN and SiC, ten of this method's conduction edges were within about 0.8 eV, as often high as low. MgO's was about 3 eV too low, and that of an oxide of Al and Ti 1.5 eV too high. So a change in the barrier for electrons between insulators was no better than predicting none.", "caveats": ["By our own rule, a cell is partly crystallised if its cations' strongest Bragg peak is over half a perfect crystal's. Glassy ones have 0.15 to 0.4 of it, and some lie between.", "The hybrid's gaps of these glasses can miss those of real films by about 2 eV either way. Silica's is 9.9 eV against a measured 8.9 (Afanas'ev and Stesmans, 2000), and MgO's barriers on GaN are 2.3 eV for holes and 0.1 for electrons, against a measured 1.2 and 2.8 (Supardan and colleagues, 2019)."], "quench_ps": 14.1, "partly_crystallised": false, "density_g_cm3": 4.296, "optical_permittivity_zz": 4.433, "gap_ev": {"r2scan": 3.558, "hse06": 4.759, "dielectric_dependent_pbe0": 5.29, "dielectric_dependent_pbe0_with_vibrations": 5.187}, "cations": {"La": {"anions_around": 7.3, "median_bond_angstrom": 2.515}, "Ti": {"anions_around": 5.125, "median_bond_angstrom": 1.897}}, "largest_force_left_ev_angstrom": 0.043, "structure_from_learned_potential": {"lattice_angstrom": [[11.14, 0.0, 0.0], [0.0, 11.14, 0.0], [0.0, 0.0, 11.14]], "sites_fractional": [["O", 0.9175, 0.511, 0.4851], ["La", 0.4165, 0.9257, 0.027], ["O", 0.9126, 0.2998, 0.3652], ["O", 0.9971, 0.8419, 0.448], ["Ti", 0.6152, 0.2758, 0.6263], ["O", 0.2411, 0.8241, 0.9636], ["O", 0.2678, 0.3837, 0.7293], ["Ti", 0.1229, 0.5161, 0.7864], ["O", 0.7043, 0.9748, 0.5943], ["O", 0.5163, 0.3993, 0.6569], ["O", 0.6612, 0.5993, 0.1471], ["O", 0.8319, 0.7856, 0.7047], ["O", 0.2463, 0.3186, 0.2243], ["O", 0.0379, 0.2224, 0.1093], ["La", 0.3075, 0.5078, 0.5115], ["Ti", 0.9556, 0.3256, 0.004], ["O", 0.8635, 0.6606, 0.0186], ["O", 0.833, 0.0112, 0.793], ["Ti", 0.1364, 0.6049, 0.2381], ["O", 0.7727, 0.3236, 0.5567], ["O", 0.6224, 0.1792, 0.4798], ["O", 0.574, 0.8184, 0.1251], ["Ti", 0.6994, 0.8906, 0.7369], ["Ti", 0.5432, 0.681, 0.8336], ["Ti", 0.4146, 0.4544, 0.7816], ["O", 0.6834, 0.1713, 0.021], ["O", 0.3503, 0.8666, 0.2379], ["O", 0.5593, 0.8046, 0.7118], ["O", 0.3853, 0.1404, 0.3404], ["O", 0.1035, 0.8863, 0.6743], ["O", 0.6099, 0.0026, 0.8453], ["O", 0.4058, 0.6897, 0.4727], ["Ti", 0.6753, 0.0176, 0.4352], ["La", 0.4761, 0.6802, 0.2791], ["O", 0.6121, 0.5382, 0.853], ["O", 0.8824, 0.2292, 0.8959], ["Ti", 0.0904, 0.3025, 0.3081], ["O", 0.1038, 0.6681, 0.0657], ["O", 0.0546, 0.4615, 0.23], ["Ti", 0.7456, 0.2736, 0.3878], ["Ti", 0.8794, 0.825, 0.3315], ["O", 0.2336, 0.0751, 0.071], ["O", 0.9709, 0.8326, 0.9197], ["O", 0.6622, 0.2294, 0.7727], ["O", 0.7883, 0.7125, 0.3847], ["Ti", 0.9788, 0.7775, 0.0865], ["Ti", 0.7537, 0.1317, 0.869], ["O", 0.8264, 0.9797, 0.3945], ["O", 0.9927, 0.1998, 0.6137], ["O", 0.1168, 0.3547, 0.4557], ["Ti", 0.1345, 0.253, 0.6891], ["La", 0.1323, 0.9649, 0.8577], ["Ti", 0.393, 0.3202, 0.2978], ["O", 0.6849, 0.395, 0.3172], ["O", 0.6987, 0.7671, 0.8987], ["Ti", 0.4207, 0.9765, 0.3267], ["O", 0.4192, 0.4773, 0.3231], ["La", 0.8454, 0.5285, 0.2682], ["Ti", 0.7038, 0.7452, 0.0765], ["O", 0.5055, 0.293, 0.168], ["La", 0.0044, 0.681, 0.5712], ["O", 0.296, 0.6186, 0.1638], ["Ti", 0.8757, 0.7179, 0.8591], ["La", 0.9493, 0.9976, 0.5831], ["O", 0.7086, 0.1406, 0.2842], ["Ti", 0.4693, 0.0791, 0.7935], ["La", 0.3428, 0.8077, 0.6248], ["O", 0.5027, 0.0391, 0.1761], ["La", 0.2639, 0.2814, 0.9934], ["Ti", 0.6029, 0.1585, 0.1604], ["Ti", 0.9491, 0.3627, 0.535], ["O", 0.1662, 0.6185, 0.394], ["O", 0.5711, 0.9137, 0.3729], ["O", 0.4196, 0.1465, 0.9258], ["O", 0.2512, 0.5516, 0.8934], ["Ti", 0.3608, 0.1481, 0.5162], ["O", 0.4207, 0.6135, 0.7319], ["O", 0.8363, 0.4063, 0.0777], ["Ti", 0.1034, 0.0763, 0.165], ["O", 0.0336, 0.9327, 0.1339], ["O", 0.0426, 0.4076, 0.6761], ["O", 0.4422, 0.7043, 0.9603], ["O", 0.2223, 0.1499, 0.5954], ["La", 0.6305, 0.4222, 0.0227], ["O", 0.9892, 0.7032, 0.2492], ["O", 0.8211, 0.8319, 0.1614], ["O", 0.1823, 0.6146, 0.6629], ["O", 0.1471, 0.1796, 0.8301], ["O", 0.982, 0.6098, 0.7936], ["O", 0.3589, 0.9613, 0.7856], ["O", 0.471, 0.1625, 0.6467], ["Ti", 0.2673, 0.6687, 0.0054], ["O", 0.1076, 0.1338, 0.3185], ["O", 0.3696, 0.9759, 0.4913], ["O", 0.4363, 0.3926, 0.928], ["O", 0.3706, 0.3095, 0.469], ["O", 0.0752, 0.4041, 0.9273]]}, "structure_after_r2scan": {"lattice_angstrom": [[10.52, -0.038, 0.23], [-0.038, 11.597, -0.061], [0.23, -0.061, 11.24]], "sites_fractional": [["O", 0.9161, 0.5255, 0.4862], ["La", 0.4047, 0.9469, 0.0203], ["O", 0.9136, 0.3115, 0.3655], ["O", 0.0261, 0.8307, 0.4277], ["Ti", 0.6235, 0.2727, 0.6395], ["O", 0.2581, 0.8158, 0.9359], ["O", 0.2531, 0.375, 0.7366], ["Ti", 0.1031, 0.4911, 0.775], ["O", 0.6903, 0.9594, 0.6192], ["O", 0.5267, 0.3923, 0.6818], ["O", 0.6388, 0.622, 0.1772], ["O", 0.8233, 0.7669, 0.7236], ["O", 0.2573, 0.3185, 0.2222], ["O", 0.0271, 0.2247, 0.1063], ["La", 0.3126, 0.5181, 0.5055], ["Ti", 0.9352, 0.3183, 0.002], ["O", 0.842, 0.656, 0.0372], ["O", 0.846, 0.9879, 0.8267], ["Ti", 0.1327, 0.6015, 0.2159], ["O", 0.7795, 0.3268, 0.5613], ["O", 0.6445, 0.1648, 0.4977], ["O", 0.536, 0.8224, 0.1254], ["Ti", 0.7109, 0.8875, 0.7658], ["Ti", 0.556, 0.6701, 0.8233], ["Ti", 0.3935, 0.4529, 0.7825], ["O", 0.7243, 0.1376, 0.0322], ["O", 0.3265, 0.8977, 0.2548], ["O", 0.5525, 0.8066, 0.7394], ["O", 0.411, 0.1625, 0.3435], ["O", 0.143, 0.8651, 0.6481], ["O", 0.6068, 0.0039, 0.8598], ["O", 0.4064, 0.6983, 0.4809], ["Ti", 0.6888, 0.0085, 0.4682], ["La", 0.4307, 0.6999, 0.2764], ["O", 0.6895, 0.572, 0.8549], ["O", 0.891, 0.2279, 0.8767], ["Ti", 0.0934, 0.3154, 0.2949], ["O", 0.1027, 0.6732, 0.0553], ["O", 0.0469, 0.4599, 0.2205], ["Ti", 0.7434, 0.2713, 0.393], ["Ti", 0.8859, 0.8223, 0.3348], ["O", 0.2306, 0.0793, 0.0809], ["O", 0.965, 0.8026, 0.9174], ["O", 0.6588, 0.2041, 0.7752], ["O", 0.7956, 0.7209, 0.4102], ["Ti", 0.9707, 0.7782, 0.0772], ["Ti", 0.7634, 0.1171, 0.8749], ["O", 0.8429, 0.9757, 0.4028], ["O", 0.0118, 0.0961, 0.6679], ["O", 0.1219, 0.373, 0.4388], ["Ti", 0.102, 0.2198, 0.7096], ["La", 0.0973, 0.9538, 0.8256], ["Ti", 0.4161, 0.3356, 0.2932], ["O", 0.667, 0.3905, 0.3406], ["O", 0.6906, 0.7854, 0.9201], ["Ti", 0.4233, 0.9987, 0.3252], ["O", 0.4243, 0.4868, 0.3025], ["La", 0.8248, 0.5368, 0.2781], ["Ti", 0.6849, 0.7581, 0.0911], ["O", 0.5236, 0.2996, 0.1543], ["La", 0.987, 0.7021, 0.5832], ["O", 0.2977, 0.6118, 0.1337], ["Ti", 0.8417, 0.6773, 0.8718], ["La", 0.0916, 0.0105, 0.4901], ["O", 0.7202, 0.1546, 0.2811], ["Ti", 0.4786, 0.0948, 0.7959], ["La", 0.3775, 0.8401, 0.6151], ["O", 0.5104, 0.0452, 0.1735], ["La", 0.2575, 0.2738, 0.9957], ["Ti", 0.6182, 0.1632, 0.1583], ["Ti", 0.9514, 0.3856, 0.523], ["O", 0.1993, 0.6233, 0.3554], ["O", 0.5597, 0.9291, 0.3975], ["O", 0.4283, 0.1548, 0.9339], ["O", 0.2363, 0.5592, 0.8617], ["Ti", 0.3655, 0.1784, 0.5122], ["O", 0.4415, 0.5989, 0.7226], ["O", 0.8073, 0.4007, 0.0758], ["Ti", 0.0828, 0.0781, 0.1596], ["O", 0.0262, 0.9308, 0.1287], ["O", 0.015, 0.3624, 0.6765], ["O", 0.4596, 0.6548, 0.9575], ["O", 0.2046, 0.1922, 0.5702], ["La", 0.6022, 0.4688, 0.0376], ["O", 0.98, 0.6955, 0.2414], ["O", 0.8064, 0.8346, 0.1737], ["O", 0.1448, 0.5716, 0.6376], ["O", 0.1616, 0.1601, 0.8424], ["O", 0.9592, 0.5814, 0.7973], ["O", 0.3598, 0.985, 0.7814], ["O", 0.462, 0.1737, 0.647], ["Ti", 0.2689, 0.6671, 0.9779], ["O", 0.0977, 0.1373, 0.3111], ["O", 0.3308, 0.0092, 0.4838], ["O", 0.4288, 0.4042, 0.9276], ["O", 0.3998, 0.3311, 0.4661], ["O", 0.0652, 0.394, 0.9286]]}, "run_times": ["r²SCAN and HSE06 on the channel's crystal in our DFT code (4 atoms): 11 s on 16 vCPUs (Intel Xeon).", "melt and quench of the insulator on the channel with PET-MAD, 10 runs (291 atoms): 778 to 7,437 s each on 16 vCPUs (AMD EPYC, Intel Xeon).", "r²SCAN relaxation of the stack in our DFT code, 10 runs (381 atoms): 522 to 970 s each on 16 vCPUs (AMD EPYC, Intel Xeon).", "melt, quench and vibrations of the glass with PET-MAD, on its energy's gradient, 6 runs (97 atoms): 3,051 to 3,163 s each on 4 vCPUs (AMD EPYC).", "r²SCAN relaxation of the glass in our DFT code, 6 runs (97 atoms): 147 to 970 s each on 16 vCPUs (AMD EPYC).", "levels of the glass in our DFT code, once with HSE06 and twice with dielectric-dependent PBE0, 6 runs (97 atoms): 258 to 690 s each on 16 vCPUs (AMD EPYC, Intel Xeon)."]}